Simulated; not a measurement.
{"property": "core-level binding energies and their shifts (XPS)", "surface": "bare RuAl(110)", "species": "CF3 (trifluoromethyl radical), adsorbed whole. Its C is bonded to 1 Ru of the surface; 1 of its F is bonded to 1 Ru of the surface.", "structure_from": "r²SCAN+rVV10 in our DFT code relaxed it, after a search with a learned potential. It's the lowest structure found in which the adsorbate stays whole, but the search also met a lower product of a reaction. In that functional it lies at -2.33 eV from the clean slab and the free adsorbate.", "series": ["Core levels after adsorption of CFx on bare RuAl(110), changing the number of F", "Core levels after adsorption of CF3 on bare silicides and aluminides, changing the compound"], "slab": "The slab was cut from the bulk crystal, with 4 atomic layers. The lowest 2 are held at the bulk's places. Here its cell has 32 Ru, 32 Al, C and 3 F in all, on 1.00 nm², which makes 1.00 of the added species per nm².", "definition": "A binding energy is the energy that takes one electron out of that atom's core shell, with the other electrons relaxed and the nuclei held, as in the main line of an X-ray photoelectron spectrum (XPS). It counts from the Fermi level. For a shift from a gas, the clean face's work function is added. A shift is this line less the other, so that a positive one is a higher binding energy. Its initial-state part is the change in the depth of the shell's Kohn–Sham level without a hole, and its final-state part is the rest, which is negative where the hole is better screened. Satellites, multiplets and vibrations are left out.", "method": "Plane-wave PAW DFT in VASP 6.6.1, in r²SCAN, RPBE and PBEsol, all on that one structure, with a cutoff of 450 eV, real-space projectors, Gaussian smearing of 0.15 eV, a Γ-centred 3×3 mesh, and the Coulomb kernel cut off across the vacuum. The PAW files are Ru, Al_GW, C and F. Each energy is the difference of two self-consistent total energies, with and without the hole (ΔSCF). The hole is spherical and has no spin, and the rest of the core is frozen. The runs have no spin. The electron goes to the Fermi level. Our own classical correction, for a charge and its mirror image with the calculated dipole, takes out the repulsion of the hole's periodic images. Charges are Bader's, from critic2, and count the hole's own. They're only a rough guide to a shift, since a hole makes its atom's basin swell, and the border between two atoms of one element moves easily. So a species' gain of Bader electrons overstates what the hole draws from the slab, most of all where its atom is bonded to the surface. A bond here is a distance within about 0.4 Å of the sum of two covalent radii.", "scale": "The calculation gives only differences, so each functional is made to match one measured line of each element, which no shift depends on: F 1s at 694.31 eV in HF gas (as given by Beach, 1985); C 1s at 290.84 eV in CH4 gas (as given by Wang and Chong, 2025); Ru 3d5/2 at 280 eV from the Fermi level in ruthenium (as given by the X-Ray Data Booklet); Al 2p3/2 at 72.7 eV from the Fermi level in aluminium (as given by Preobrajenski et al., 2021).", "known_errors": "Our lab check was on faces of metals, clean and with atoms or small molecules. r²SCAN missed 19 measured shifts of the substrate's own top atoms by 0.07 eV on average, or 20% of their mean size (RPBE by 0.06 eV and PBEsol by 0.06 eV), and by 0.1 at most, and had the right sign in 15 of the 15 of 0.2 eV or more. It missed 34 binding energies by 0.20 eV on average, or 0.05% (RPBE by 0.26 eV and PBEsol by 0.27 eV), and by 0.7 at most. In a change of those from one species or surface to another it missed by 0.29 eV, or 23% of the changes' mean size. That met our own marks. It had no case like this one, with such a species on this sort of substrate, so these values' errors may be larger. The scale of Ru and Al is set in a metallic crystal, and carries over to other materials less well. On such scales r²SCAN's binding energies of gases were off from measurements by -0.1 to +0.1 eV for Sn, -1.2 to -0.3 eV for Ti, -1.1 to -0.3 eV for Cr, +0.3 to +0.4 eV for Fe and +0.2 to +0.9 eV for Co (at most 0.3%), and no other element was tested. A distance between such a line and another element's has that error too, and shifts between like compounds should be surer. On the molecules by which we chose the PAW files, r²SCAN's shifts differed on average from those of all-electron PySCF, whose whole core relaxes, by 0.03 eV for F (3%; 8 molecules; 0.01 eV in the final-state part alone), 0.05 eV for C (1%; 10 molecules; 0.03 eV in the final-state part alone), 0.34 eV for Ru (5%; 3 molecules; 0.07 eV in the final-state part alone) and 0.15 eV for Al (6%; 6 molecules; 0.09 eV in the final-state part alone). In tests on Al, Cu or Ru, a line moved by 0.02 eV on average and 0.07 at most with the holes twice as far apart, at the same coverage (6 holes, in PBEsol); by 0.01 eV on average and 0.02 at most with a finer k-mesh (6 holes, in PBEsol); by 0.04 eV on average and 0.14 at most with a cutoff of 600 eV and exact projectors (6 holes, in r²SCAN). At the top of a tall species the holes' distance moved one by 0.11 eV. No thicker slab of a metal was tested. No shift of a surface species from a free molecule was checked against measurements, and such a one also has the error of the face's vacuum level. The lines are for this coverage, and include the field of the species in the other cells. In three PBEsol tests outside metals, a quarter of the coverage moved a line by 0.14 to 0.37 eV, or 14 to 27% of the species' change to the vacuum level. A line also depends on its structure: bonds 0.02 Å shorter moved one molecule's Hf 4f by 0.22 eV.", "substrate": {"about": "Its own lines are of a hole in a supercell of 128 atoms of the bulk crystal, at the slab's calculated lattice. The scales' crystals have lattices of their own, so even a pure metal's line can differ a little from the one that sets its scale.", "binding_energy_eV": {"Ru 3d5/2": {"r²SCAN": 278.67, "RPBE": 278.71, "PBEsol": 278.68}, "Al 2p3/2": {"r²SCAN": 71.62, "RPBE": 71.71, "PBEsol": 71.67}}, "clean_face's_work_function_eV": {"r²SCAN": 4.75, "RPBE": 4.58, "PBEsol": 4.8}, "work_function_with_the_species_in_r²SCAN_eV": 5.24}, "lines": [{"line": "F 1s", "atom": "F1", "which_is": "F in CF3, bonded to C, and to Ru of the surface", "atoms_like_it_with_itself": 1, "bond_lengths_ang": {"C": [1.45], "surface Ru": [2.37]}, "height_over_the_clean_face's_outermost_heavy_atom_ang": 2.3, "binding_energy_eV": {"r²SCAN": 685.46, "RPBE": 685.41, "PBEsol": 685.52}, "shifts": [{"from": "free HF's F bonded to H", "eV": {"r²SCAN": -4.1, "RPBE": -4.32, "PBEsol": -3.99}, "initial-state_part_in_r²SCAN_eV": 0.76, "final-state_part_in_r²SCAN_eV": -4.86}], "in_r²SCAN": {"bader_charge_without_and_with_the_hole_e": [-0.65, 0.0], "species'_gain_of_bader_electrons_with_the_hole": 0.46, "correction_for_the_hole's_images_already_included_eV": -0.04}}, {"line": "C 1s", "atom": "C2", "which_is": "C in CF3, bonded to 3 F, and to Ru of the surface", "atoms_like_it_with_itself": 1, "bond_lengths_ang": {"F": [1.35, 1.35, 1.45], "surface Ru": [2.08]}, "height_over_the_clean_face's_outermost_heavy_atom_ang": 2.1, "binding_energy_eV": {"r²SCAN": 289.26, "RPBE": 289.1, "PBEsol": 289.25}, "shifts": [{"from": "free CH4's C bonded to 4 H", "eV": {"r²SCAN": 3.16, "RPBE": 2.84, "PBEsol": 3.21}, "initial-state_part_in_r²SCAN_eV": 6.66, "final-state_part_in_r²SCAN_eV": -3.5}], "in_r²SCAN": {"bader_charge_without_and_with_the_hole_e": [1.51, 0.79], "species'_gain_of_bader_electrons_with_the_hole": 0.71, "correction_for_the_hole's_images_already_included_eV": -0.02}}, {"line": "F 1s", "atom": "F3", "which_is": "F in CF3, bonded to C", "atoms_like_it_with_itself": 2, "bond_lengths_ang": {"C": [1.35]}, "height_over_the_clean_face's_outermost_heavy_atom_ang": 2.8, "binding_energy_eV": {"r²SCAN": 686.05, "RPBE": 686.03, "PBEsol": 686.09}, "shifts": [{"from": "free HF's F bonded to H", "eV": {"r²SCAN": -3.52, "RPBE": -3.7, "PBEsol": -3.42}, "initial-state_part_in_r²SCAN_eV": 0.68, "final-state_part_in_r²SCAN_eV": -4.2}], "in_r²SCAN": {"bader_charge_without_and_with_the_hole_e": [-0.69, 0.01], "species'_gain_of_bader_electrons_with_the_hole": 0.46, "correction_for_the_hole's_images_already_included_eV": -0.08}}, {"line": "Ru 3d5/2", "atom": "Ru4", "which_is": "surface Ru bonded to 6 Al and 4 Ru, and to F of the species", "atoms_like_it_with_itself": 1, "bond_lengths_ang": {"Al": [2.57, 2.57, 2.57, 2.6, 2.6, 2.61], "Ru": [2.91, 3.01, 3.01, 3.03], "species F": [2.37]}, "height_over_the_clean_face's_outermost_heavy_atom_ang": 0.1, "binding_energy_eV": {"r²SCAN": 278.61, "RPBE": 278.63, "PBEsol": 278.63}, "shifts": [{"from": "the substrate's own line", "eV": {"r²SCAN": -0.06, "RPBE": -0.07, "PBEsol": -0.05}, "initial-state_part_in_r²SCAN_eV": 0.08, "final-state_part_in_r²SCAN_eV": -0.14}], "in_r²SCAN": {"bader_charge_without_and_with_the_hole_e": [-1.57, -1.41], "correction_for_the_hole's_images_already_included_eV": 0.0}}, {"line": "Ru 3d5/2", "atom": "Ru5", "which_is": "surface Ru bonded to 6 Al and 4 Ru, and to C of the species", "atoms_like_it_with_itself": 1, "bond_lengths_ang": {"Al": [2.59, 2.59, 2.6, 2.61, 2.63, 2.73], "Ru": [2.91, 2.97, 3.04, 3.04], "species C": [2.08]}, "height_over_the_clean_face's_outermost_heavy_atom_ang": 0.1, "binding_energy_eV": {"r²SCAN": 279.01, "RPBE": 279.01, "PBEsol": 278.99}, "shifts": [{"from": "the substrate's own line", "eV": {"r²SCAN": 0.35, "RPBE": 0.31, "PBEsol": 0.3}, "initial-state_part_in_r²SCAN_eV": 0.36, "final-state_part_in_r²SCAN_eV": -0.01}], "in_r²SCAN": {"bader_charge_without_and_with_the_hole_e": [-1.35, -1.32], "correction_for_the_hole's_images_already_included_eV": 0.0}}], "agreement_of_the_functionals": {"shifts_whose_sign_they_agree_on": 4, "shifts_whose_sign_they_disagree_on": 0, "other_shifts_within_0.1_eV_of_zero_in_one_or_more": 1, "their_mean_span": "0.21 eV, or 9% of the shifts' mean size"}, "clean_face's_top_atoms'_binding_energies_in_r²SCAN_eV": ["Ru bonded to 6 Al and 4 Ru, 0.0 Å deep: 278.53", "Ru bonded to 8 Al and 6 Ru, 2.1 Å deep: 278.81"], "structure": {"about": "In Å, with z along the outward normal. The atoms with lines are numbered, and the rest of the species and the slab's nearest atoms follow.", "cell_ang": [[11.907, 0.0, 0.0], [-5.954, 8.42, 0.0], [0.0, 0.0, 20.0]], "atoms": ["F1 0.00 0.00 0.00", "C2 1.44 0.00 -0.18", "F3 1.81 1.09 0.54", "Ru4 -0.83 0.00 -2.22", "Ru5 2.08 0.00 -2.16", "F 1.82 -1.07 0.55", "Al 0.62 0.00 -4.34", "Al -2.34 -2.08 -2.28", "Al -2.34 2.08 -2.28", "Al 0.63 2.15 -2.32", "Al 0.64 -2.15 -2.32", "Al 3.60 2.11 -2.27", "Al -2.34 0.00 -4.35", "Al 3.60 -2.12 -2.27", "Al 3.63 0.00 -4.41", "Ru 5.05 0.00 -2.29", "Ru -0.86 -2.10 -4.38", "Ru -0.86 2.09 -4.38", "Ru -3.86 0.00 -2.28", "Ru 2.13 -2.10 -4.36", "Ru 2.13 2.09 -4.37"]}, "run_times": ["the ground state of a slab in VASP, in PBEsol and then RPBE and then r²SCAN (68 atoms): 1,128 s on 16 vCPUs (AMD EPYC).", "a core hole of a slab in VASP, in PBEsol and then RPBE and then r²SCAN, 5 runs (68 atoms): 755 to 1,416 s each on 16 vCPUs (AMD EPYC)."]}